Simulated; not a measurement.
{"formula": "BiFe2OsO8", "space_group": "Cmmm", "property": "orbital make-up of the electronic states", "method": {"name": "r²SCAN+U (U = 2.5 eV on Fe), with Löwdin's projections of the states", "program": "our DFT code", "known_error": "In our tests on eleven compounds of Cr to Ni, VASP's U, which acts on other orbitals than our DFT code's, gave the d states 1 to 9 points more of the valence edge, in one made the lowest empty state another band's, and moved the d states' centre up by up to 0.4 eV and the anion's p down by up to 0.6 in the five where those were compared, while another choice of orbitals often changes a share by 10 to 60% of itself."}, "notes": ["Our DFT code projects the states on free atoms' orbitals, made orthogonal by Löwdin's method, and our own script averages over energy, so counts and shares are approximate.", "A shell's centre is the mean energy of the middle 80% of its filled states, over all its element's atoms, and its marks are the means around their 10% and 90% points. Its count includes its share of the bonds, so a formally empty shell has one too.", "What a shell has below the lowest energy that is counted, as in the 2s bands of N, O and F, is left out, so its count can be short.", "Energies are from the Fermi level, and states are counted down to −12 eV, or −17 for Bi 6s. A shell may have gaps between its marks, so its centre is a mean and needn't be a level. Weight in a distant band can pull a mark far out, and the centre too.", "The U lowers the filled states of the shell that it acts on and raises the empty ones, so these figures depend on its size.", "Densities of states are of both spins, and are converged to about 5%, except beside narrow peaks and in dips. Those at the Fermi level are averaged over about 0.1 eV, so beside a steep edge they take in its tail.", "The rest of the states lies in shells that aren't named, such as most elements' outer s, or in no orbital, as between the atoms. Most metals' empty p shells aren't projected on, so their neighbours' counts and shares take in part of that weight.", "These states are calculated without spin–orbit coupling, which would split Bi 6p and Os 5d.", "The remaining notes are on the crystal's structure and ground state.", "The magnetic orders were compared without spin–orbit coupling, which is strong on Os, and can change which is lowest.", "r²SCAN+U can choose the wrong magnetic order, or give one to a crystal that really has none."], "caution": "The crystal's structure or ground state is in some doubt; see the notes after the results.", "values": {"filled_shells": {"Bi 6s": {"electrons_per_atom": 1.3, "centre_eV": -9.49, "lower_mark_eV": -11.0, "upper_mark_eV": -2.1}, "Bi 6p": {"electrons_per_atom": 1.1, "centre_eV": -5.61, "lower_mark_eV": -7.9, "upper_mark_eV": -2.6}, "Fe 3d": {"electrons_per_atom": 5.6, "centre_eV": -6.77, "lower_mark_eV": -8.2, "upper_mark_eV": -2.9}, "Os 5d": {"electrons_per_atom": 5.2, "centre_eV": -4.91, "lower_mark_eV": -7.9, "upper_mark_eV": -0.5}, "O 2p": {"electrons_per_atom": 5.0, "centre_eV": -4.18, "lower_mark_eV": -7.4, "upper_mark_eV": -2.0}}, "states_at_the_fermi_level_per_eV_per_atom": 0.14, "mean_states_per_eV_per_atom_in_ranges_from_the_fermi_level": {"−1.5 to 0 eV": 0.16, "−0.3 to 0 eV": 0.11, "0 to 0.3 eV": 0.18, "0 to 1.5 eV": 0.33}, "shares_at_the_fermi_level_percent": {"Os 5d": 42, "O 2p": 40, "Fe 3d": 15, "Bi 6s": 1, "the rest": 2}, "states_at_the_fermi_level_per_eV_per_atom_of_its_element": {"Bi 6s": 0.01, "Bi 6p": 0.004, "Fe 3d": 0.13, "Os 5d": 0.71, "O 2p": 0.085}}, "structure": {"cell": {"a": 6.545, "b": 6.586, "c": 6.39}, "sites": [["Bi", "2a", 0, 0, 0], ["Fe", "4l", 0, 0.5, 0.2532], ["Os", "2d", 0, 0, 0.5], ["O", "4g", 0.3211, 0, 0], ["O", "4h", 0.2878, 0, 0.5], ["O", "8n", 0, 0.198, 0.2754]], "relaxed_in": "r²SCAN+U (U = 2.5 eV on Fe)", "starting_structure": "a calculated one from the Alexandria database"}, "ground_state": {"method": "r²SCAN+U", "program": "our DFT code", "energy_above_hull_meV_per_atom": 66, "magnetic_order": "antiferromagnetic"}, "notes_on_the_results": {"notes": ["Within 1.5 eV of the Fermi level the density of states, per eV and atom and averaged over about 0.1 eV, is highest (0.82) at the upper end of that range. Within 1.5 eV of the Fermi level it is lowest (0.071) at −1.30 eV.", "The remaining notes are on the crystal's structure and ground state.", "The electrons with a U may settle in several states, and this is the lowest that a search found in this cell.", "The crystal comes out as a metal with its U, which suits insulators: a U favours moments, and an order of charges or orbitals that would open a gap can be missed."]}, "run_times": {"this_property": ["Our DFT code, r²SCAN+U single point with density of states (24 atoms, 192 k-points, 1,176-point k-mesh for the density of states, spin-polarised): 84 s on 16 vCPUs (Intel Xeon)."]}}